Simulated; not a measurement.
{"formula": "Tm2ZnS4", "space_group": "Pnma", "property": "relaxed structure and ground state", "method": {"name": "r²SCAN", "program": "our DFT code", "in_general": "The crystal is relaxed with density functional theory in our DFT code, a plane-wave PAW code, using r²SCAN, a meta-GGA functional, with spin. DFT starts from a learned potential's guess (PET-MAD or PET-OMat) where that lies near the starting structure, and from the starting structure too where the guess goes far. A few collinear magnetic orders are tried wherever a moment survives, and the relaxation keeps the starting symmetry unless such an order lowers it. All this is at 0 K, for perfectly ordered crystals, without zero-point energy, spin–orbit coupling, a Hubbard U or long-range dispersion forces.", "caveats": ["Tm's empty 4f level may really lie below the conduction band, and narrow the gap.", "Holding 4f in the core leaves false steps in formation energy. Beyond La's own error against measurement, our sesquioxides in plain r²SCAN are bound too weakly by 0.4 eV for each Pr, 0.25 for Nd and 0.1 for Sm, and too strongly by up to 0.1 for Tb to Er and 0.2 for Tm.", "The steps are smaller in alloys. The energy above competing phases mostly cancels these steps. A frozen 4f shell overstates the lanthanides' contraction. In our r²SCAN tests against measured cells, insulators' volumes were typically 2% too large with Pr or Nd and 1 to 2% too small with Dy to Tm, against 0.5% too large with Y, La or Lu.", "Our PAW files hold the 4f electrons of Tm in the core, as those of a trivalent ion, so its 4f moments and levels are left out unless a method treats that shell by name."]}, "notes": ["Tm is calculated as trivalent, with its 4f electrons held in the core, so their moment and levels are left out. Its PAW file is pslibrary's, regenerated by Quantum ESPRESSO 7.5's atomic code with an added f projector that was set by agreement with VASP.", "Holding 4f in the core leaves false steps in formation energy. Beyond La's own error against measurement, our sesquioxides in plain r²SCAN are bound too weakly by 0.4 eV for each Pr, 0.25 for Nd and 0.1 for Sm, and too strongly by up to 0.1 for Tb to Er and 0.2 for Tm. Gd's and Lu's, with 4f in the valence, are 0.15 and 0.2 too weak on that scale. The steps are smaller in alloys. The energy above competing phases mostly cancels these steps. A frozen 4f shell overstates the lanthanides' contraction. In our r²SCAN tests against measured cells, insulators' volumes were typically 2% too large with Pr or Nd and 1 to 2% too small with Dy to Tm, against 0.5% too large with Y, La or Lu. Tm's empty 4f level may really lie below the conduction band, and narrow the gap."], "values": {"volume_Å3_per_atom": 23.03, "density_g_per_cm3": 5.47, "band_gap_eV": 2.78, "least_direct_gap_eV": 2.78, "magnetic_order_without_4f_moments": "none"}, "structure": {"cell": {"a": 13.311, "b": 7.748, "c": 6.253}, "sites": [["Tm", "4a", 0, 0, 0], ["Tm", "4c", 0.2345, 0.25, 0.4962], ["Zn", "4c", 0.4084, 0.25, 0.912], ["S", "4c", 0.0707, 0.25, 0.7442], ["S", "4c", 0.4099, 0.25, 0.2761], ["S", "8d", 0.1681, 0.5121, 0.2436]], "relaxed_in": "r²SCAN", "starting_structure": "a measured one from the Crystallography Open Database", "before_relaxation": {"space_group": "Pnma", "cell": {"a": 13.308, "b": 7.769, "c": 6.285}, "sites": [["Tm", "4a", 0, 0, 0], ["Tm", "4c", 0.2335, 0.25, 0.4944], ["Zn", "4c", 0.4074, 0.25, 0.9141], ["S", "4c", 0.0703, 0.25, 0.745], ["S", "4c", 0.41, 0.25, 0.279], ["S", "8d", 0.1682, 0.5129, 0.2421]]}}, "measured": ["Measured at an unlisted temperature: a = 13.308 Å, b = 7.769 Å and c = 6.285 Å (Lemoine et al., Acta Crystallographica C, 1990; COD 9007748). The relaxed volume is 0.8% smaller. In the measured cell, the relaxed fractional coordinates put every atom within 0.02 Å of its measured place."], "notes_on_the_results": {"notes": ["Relaxed Tm₂ZnS₄: space group Pnma, 28 atoms in the primitive cell, 23.03 Å³ per atom, 5.47 g/cm³", "Neighbours: Tm1 has 6 S (2 at 2.67, 2 at 2.68 and 2 at 2.71 Å) [TmS₆ octahedron, angles 84 to 96°]. Tm2 has 6 S at 2.68 to 2.73 Å [TmS₆ octahedron, angles 83 to 97°]. Zn has 4 S (1 at 2.28, 2 at 2.35 and 1 at 2.37 Å) [ZnS₄ tetrahedron, angles 102 to 117°]. S1 has 1 Zn at 2.37 Å and 3 Tm at 2.68 Å. S2 has 1 Zn at 2.28 Å and 3 Tm (2 at 2.67 and 1 at 2.71 Å). S3 has 1 Zn at 2.35 Å and 3 Tm (1 at 2.71, 1 at 2.72 and 1 at 2.73 Å). The shortest Tm–Zn distance is 3.45 Å and Tm–Tm 3.87 Å.", "Formation energy: −1.989 eV per atom, from hcp Tm (space group P6_3/mmc; taken without spin, though weak 5d moments would lower it by about 25 meV per atom), hcp Zn (space group P6_3/mmc) and orthorhombic S₈ (space group Fddd).", "Magnetism: no moments survive from a start with parallel spins. Tm's 4f moment is left out, since its 4f electrons are held in the core.", "Band gap (r²SCAN): 2.78 eV, direct, at Γ."]}, "run_times": {"this_calculation": ["The learned potential PET-OMat, first guess at the structure, which DFT may not use (28 atoms): 7 s on 4 vCPUs (Intel Xeon).", "Our DFT code, r²SCAN single point (28 atoms, 18 k-points, spin-polarised): 29 s on 4 vCPUs (AMD EPYC).", "Our DFT code, r²SCAN single point (28 atoms, 72 k-points): 10 s on 16 vCPUs (AMD EPYC).", "Our DFT code, r²SCAN relaxation (28 atoms, 18 k-points, 5 steps): 12 s on 16 vCPUs (AMD EPYC).", "Our DFT code, r²SCAN single point with band energies (28 atoms, 18 k-points, bands at 36 k-points): 10 s on 16 vCPUs (AMD EPYC).", "Our DFT code, r²SCAN single point with band energies (28 atoms, 18 k-points, bands at 4 k-points): 19 s on 4 vCPUs (AMD EPYC).", "Together these used 12 vCPU-minutes."]}}